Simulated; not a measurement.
{"formula": "RbNa2PdO2", "space_group": "Pnnm", "property": "Bader charges", "method": {"name": "r²SCAN, with Bader's analysis of the density", "program": "our DFT code", "known_error": "In our tests on over 100 crystals, our DFT code's and VASP's mean charges of an element differed by 0.01 e in the median, and by about 0.3 e at most, in perchlorates, where our DFT code's match a calculation with all the electrons."}, "notes": ["A Bader charge is not an oxidation state: in a salt it's usually smaller, and in an alloy it also counts how the atoms share the space.", "Our own script averages the atoms' charges, and gives any maximum of the density on a bond between two like atoms of a non-metal or metalloid to those atoms.", "The remaining notes are on the crystal's structure and ground state.", "r²SCAN can choose the wrong magnetic order, or give one to a crystal that really has none."], "caution": "The crystal's structure or ground state is in some doubt; see the notes after the results.", "values": {"mean_charges_e": {"Rb": 0.77, "Na": 0.85, "Pd": 0.02, "O": -1.25}, "mean_basin_volumes_Å3": {"Rb": 26.3, "Na": 9.3, "Pd": 30.1, "O": 18.8}}, "structure": {"cell": {"a": 5.586, "b": 9.754, "c": 4.131}, "sites": [["Rb", "2a", 0, 0, 0], ["Na", "4g", 0.4423, 0.2186, 0], ["Pd", "2c", 0, 0.5, 0], ["O", "4g", 0.2178, 0.656, 0]], "relaxed_in": "r²SCAN", "starting_structure": "a calculated one from the Alexandria database"}, "ground_state": {"method": "r²SCAN", "program": "our DFT code", "energy_above_hull_meV_per_atom": 86, "magnetic_order": "antiferromagnetic", "kind_of_order_is_decided_in_this_method": false}, "notes_on_the_results": {"notes": ["The remaining notes are on the crystal's structure and ground state.", "The magnetic order is undecided, since the lowest states are too close to rank with confidence.", "The gap depends on the order: in r²SCAN and on the same k-points, another state, with a net moment of 1.0 μB per formula unit, has a gap that is 0.18 eV narrower.", "Without a U, the gap in r²SCAN of a compound with moments on an open d shell can be several times too narrow."]}, "run_times": {"this_property": ["Our DFT code, r²SCAN single point with Bader charges (24 atoms, 96 k-points, spin-polarised): 50 s on 16 vCPUs (Intel Xeon)."]}}